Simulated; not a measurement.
{"formula": "La2NiPd3Al4", "space_group": "P-4m2", "property": "optical response and colour of a metal", "method": {"name": "r²SCAN", "program": "dft", "known_error": "In our tests on 21 metals, its reflectance near 633 nm missed the measured one by 4 percentage points in the median, but by 19 to 28 in copper, TiN and AuAl₂, and in an earlier test by 38 in VN."}, "notes": ["The spectrum is that of independent particles, without local fields or spin–orbit coupling. The free electrons' damping isn't calculated, but taken as 0.1 eV. The transitions between bands are smeared by 0.1 eV, and their lifetimes, which would smooth peaks and dips, are left out.", "A reflectance is a flat surface's at normal incidence, and the colour is that of its mirror reflection in daylight. They and ε are means over polarisations. The film is free-standing and has that mean ε, and the sunlight is AM1.5G. The sphere is far smaller than the wavelength, and a value for a range is a mean over photon energy.", "r²SCAN misplaces the f levels of La, so the transitions from or to them are unreliable.", "The lowest plasmon is taken as the first energy at which ε₁ rises through zero with an ε₂ under 2, or under 5 if that zero is sharp. The strongest peak of energy loss can lie far higher. Over 8 eV ε₁ often grazes zero, so the plasmon can be many eV wide, and another zero could have counted. Its energy hasn't been tested against measurement."], "structure": {"cell": {"a": 4.394, "c": 9.984}, "sites": [["La", "2g", 0, 0.5, 0.2418], ["Ni", "1a", 0, 0, 0], ["Pd", "1b", 0.5, 0.5, 0], ["Pd", "2g", 0, 0.5, 0.632], ["Al", "1c", 0.5, 0.5, 0.5], ["Al", "1d", 0, 0, 0.5], ["Al", "2g", 0, 0.5, 0.886]], "relaxed_in": "r²SCAN", "starting_structure": "a calculated one from the Alexandria database"}, "values": {"unscreened_plasma_energy_of_free_electrons_eV": 4.15, "least_unscreened_plasma_energy_over_polarisations_eV": 2.73, "polarisation_of_plasmon_and_onset": "across c", "lowest_plasmon_eV": 12.73, "interband_onset_eV": null, "reflectance_percent": {"450 nm": 51, "550 nm": 55, "633 nm": 63, "650 nm": 64}, "permittivity_at_633_nm": {"ε1": -8.1, "ε2": 12}, "interband_ε2": {"0.5 eV": 93, "0.75 eV": 51, "1 eV": 33, "1.25 eV": 24, "1.5 eV": 18, "2 eV": 11, "3 eV": 6.7, "5 eV": 5.7}, "plasmonic_quality_−ε1/ε2_at_633_nm": 0.69, "colour_CIELAB": {"L*": 79, "a*": 3, "b*": 5, "C*": 6}, "sunlight_absorbed_by_an_opaque_piece_percent": 35, "daylight_through_a_10_nm_film_percent": 36, "width_of_hyperbolic_range_eV": 0.0, "absorption_of_a_small_sphere_in_water_um2_per_um3": {"400 to 700 nm": 28, "700 to 1350 nm": 5.2}, "mean_interband_ε2_from_800_to_2500_nm": 39}, "ground_state": {"method": "r²SCAN", "program": "dft", "energy_above_hull_meV_per_atom": 50, "magnetic_order": "none"}, "notes_on_the_results": {"notes": ["The free electrons' plasma energy is 4.15 eV (4.7 across c and 2.7 along c). The plasmon is given for light polarised across c, where the crystal conducts best. That polarisation's ε₁ first rises through zero at 3.31 eV, but with an ε₂ of 5.6 that is too damped to count as a plasmon. The lowest zero that is sharp, or has little loss, is the plasmon at 12.73 eV.", "Up to 8 eV, the mean ε₂ of the transitions between bands has local peaks of 8.3 at 4.4 eV and 6.5 at 6.0 eV. For light polarised across c, the ε₂ of the transitions between bands is already over 1 at 0.3 eV, the lowest energy that is looked at, so no onset is given. A clear window, in which it stays under 1 just above the plasmon, is looked for only where the plasmon lies under 5 eV.", "At 633 nm, depending on the polarisation, it reflects 64% across c and 60% along c, a contrast of 4 points.", "Between 0.5 and 5 eV, a small sphere of it in water absorbs with its most prominent peak at 3.00 eV, where its cross-section for each volume is 46 μm² per μm³ and ε is −2.3 + 5.9i for the polarisation that absorbs most. By 5 eV that cross-section has risen further, to 79. The sphere's plasmon needs ε₁ near −3.5 and a small ε₂.", "From 3.31 eV to 3.92 eV, ε₁ is negative for one polarisation and positive for another, and that is the widest of several such stretches. But to count as hyperbolic it has to be larger in size than ε₂ in both, and no such range is 0.05 eV wide. Within that stretch it comes nearest at 3.52 eV, where ε is 1.4 + 6.9i across c and −1.7 + 8.6i along c."]}, "run_times": {"this_property": ["r²SCAN single point with independent-particle optics (10 atoms, 294 k-points, 147-point k-mesh for the optics, 158 bands, k·p interpolation between the k-points): 85 s on 4 vCPUs (AMD EPYC)."]}}